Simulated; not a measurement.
{"formula": "InAlSnF6", "space_group": "Cm", "property": "band gap under pressure", "method": {"name": "r²SCAN+rVV10, from cells of slightly less and more volume with the shape and atoms relaxed, at 0 K", "program": "dft", "known_error": "In our tests of r²SCAN on nine mostly stiff crystals without moments, the gap's dE/d ln V was on average 1.0 eV from the measured one and its dE/dP 7 meV per GPa, though a soft crystal's error per GPa can be many times that."}, "notes": ["Its molecules, chains or layers are only weakly bound to one another, so the modulus, and any slope per GPa, is rough.", "The slopes leave out spin–orbit coupling, which can change them.", "The remaining notes are on the crystal's structure and ground state.", "The gap of a halide in r²SCAN+rVV10 is typically 25 to 35% too narrow, by our tests."], "values": {"gap_slope_with_pressure_meV_per_GPa": -173, "gap_slope_with_log_volume_eV": 3.78, "least_direct_gap_slope_with_log_volume_eV": 4.33, "hydrostatic_bulk_modulus_GPa": 21.9}, "structure": {"cell": {"a": 9.117, "b": 6.019, "c": 4.92, "beta": 90.42}, "sites": [["In", "2a", 0, 0, 0], ["Al", "2a", 0.3351, 0, 0.4335], ["Sn", "2a", 0.6603, 0, 0.5322], ["F", "2a", 0.2013, 0, 0.6907], ["F", "2a", 0.4958, 0, 0.2008], ["F", "4b", 0.2395, 0.2162, 0.2507], ["F", "4b", 0.4477, 0.2078, 0.6101]], "relaxed_in": "r²SCAN+rVV10", "starting_structure": "a calculated one from the Alexandria database"}, "ground_state": {"method": "r²SCAN+rVV10", "program": "dft", "energy_above_hull_meV_per_atom": 93, "band_gap_eV": 3.75, "band_gap_with_spin_orbit_eV": 3.71, "magnetic_order": "none"}, "notes_on_the_results": {"notes": ["With 2% less and more volume (steps of 0.02 in ln V), and the shape and atoms relaxed, the pressure changes by +0.47 and −0.40 GPa, which is a bulk modulus of 21.9 GPa. Each 1% of volume changes a by 0.23%, b by −0.10% and c by 0.87%, and the angles too.", "The r²SCAN+rVV10 gap changes by −76 meV when squeezed and by +76 meV when stretched, so dE/d ln V is 3.78 eV and dE/dP is −172.6 meV per GPa.", "The least direct gap changes by −86 meV when squeezed and by +87 meV when stretched, so its dE/d ln V is 4.33 eV and its dE/dP is −197.4 meV per GPa.", "The remaining notes are on the crystal's structure and ground state.", "The crystal's relaxation began in space group P1 with 9 atoms in the primitive cell, and ended within 0.03 Å of the higher symmetry of space group Cm."]}, "run_times": {"this_property": ["r²SCAN+rVV10 relaxation in a fixed cell, 9 runs (9 atoms, 288 k-points): from 11 s (1 step) to 49 s (5 steps) on 16 vCPUs, summing to 4.4 min.", "r²SCAN+rVV10 single point with band energies, 3 runs (9 atoms): from 6 s (72 k-points, bands at 106 k-points) to 10 s (80 k-points, bands at 105 k-points) on 16 vCPUs (Intel Xeon), summing to 25 s.", "Together these used 78 vCPU-minutes."]}}